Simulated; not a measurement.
{"formula": "Ba5Hf4S13", "space_group": "I4/mmm", "property": "Seebeck coefficient against doping and temperature", "of": {"carriers": "holes"}, "method": {"name": "Boltzmann equation at a constant relaxation time, on r²SCAN's bands with spin–orbit coupling and without rVV10", "program": "The DFT code and BoltzTraP2 26.3.1", "known_error": "In our tests on 18 doped crystals with gaps under 1 eV in r²SCAN, it missed 76 measured coefficients by 24 μV/K in the median, and nine in ten by under 100. Our checks add no k-points between the lines that a note describes, so a value can occasionally be off by several times what they show, above all where many bands cross near an edge, as in a supercell."}, "notes": ["Each mass is that of one parabolic band with as many holes and the same conductivity or Seebeck coefficient. Those are of the holes alone, and count the undoped crystal's own among them.", "While one sign of carrier conducts, the coefficient depends on how the relaxation time changes with energy, and not on its length. The second set of values has scattering in proportion to the density of states, which in doped crystals missed measurements by more, nearly always falling short, and sometimes had the wrong sign.", "The highest power factor is sought among the dopings of 10¹⁷ to 10²¹ per cm³ that give the coefficient the carriers' own sign, and leave the Fermi level within 0.5 eV of the gap.", "Doping only moves the Fermi level in the static crystal's bands, which is crude at 10²¹ per cm³. Phonon drag and polarons are left out, and whether the crystal can be so doped or so heated isn't calculated."], "caution": "Some of these results are doubtful; see the notes after them.", "values": {"net_doping_per_cm3": [1e+18, 1e+19, 1e+20, 1e+21], "seebeck_coefficient_microvolt_per_K": {"300 K": [659, 462, 270, 87], "600 K": [723, 528, 330, 129], "900 K": [3, 535, 360, 161]}, "seebeck_coefficient_with_scattering_by_density_of_states_microvolt_per_K": {"300 K": [589, 394, 224, 114], "600 K": [682, 526, 332, 143], "900 K": [-518, 337, 356, 154]}, "seebeck_coefficient_by_axis_microvolt_per_K": {"a": {"300 K": [665, 467, 274, 89], "600 K": [725, 530, 331, 130], "900 K": [-3, 535, 361, 160]}, "c": {"300 K": [558, 361, 173, 11], "600 K": [646, 448, 253, 97], "900 K": [582, 538, 347, 210]}}, "conductivity_over_relaxation_time_1e18_per_ohm_m_s": {"300 K": [0.015, 0.15, 1.5, 15], "600 K": [0.015, 0.15, 1.5, 15], "900 K": [0.04, 0.15, 1.5, 15]}, "conductivity_over_relaxation_time_by_axis_1e18_per_ohm_m_s": {"a": {"300 K": [0.022, 0.22, 2.2, 22], "600 K": [0.022, 0.22, 2.2, 22], "900 K": [0.059, 0.23, 2.2, 22]}, "c": {"300 K": [0.0026, 0.025, 0.2, 0.69], "600 K": [0.0012, 0.012, 0.11, 0.61], "900 K": [0.0013, 0.0092, 0.089, 0.74]}}, "undoped_seebeck_coefficient_microvolt_per_K": {"600 K": -563, "900 K": -376}, "undoped_seebeck_coefficient_with_scattering_by_density_of_states_microvolt_per_K": {"600 K": -790, "900 K": -527}, "undoped_seebeck_coefficient_by_axis_microvolt_per_K": {"a": {"600 K": -569, "900 K": -378}, "c": {"600 K": 747, "900 K": 267}}, "undoped_conductivity_over_relaxation_time_1e18_per_ohm_m_s": {"600 K": 0.0018, "900 K": 0.056}, "undoped_conductivity_over_relaxation_time_by_axis_1e18_per_ohm_m_s": {"a": {"600 K": 0.0027, "900 K": 0.083}, "c": {"600 K": 2.4e-05, "900 K": 0.00074}}, "undoped_carriers_of_each_sign_per_cm3": {"600 K": 1.7e+16, "900 K": 5.5e+17}, "fermi_level_below_the_valence_band_top_eV": {"300 K": [-0.12, -0.06, 0.0, 0.1], "600 K": [-0.31, -0.19, -0.07, 0.1], "900 K": [-0.49, -0.33, -0.14, 0.08]}, "conductivity_mass_in_electron_masses": {"300 K": [1.8, 1.8, 1.9, 1.9], "600 K": [1.9, 1.9, 1.9, 1.9], "900 K": [1.9, 1.9, 1.9, 1.9]}, "seebeck_mass_in_electron_masses": {"300 K": [3.6, 3.6, 3.7, 3.1], "600 K": [3.0, 3.0, 3.0, 2.5], "900 K": [null, 2.6, 2.5, 2.3]}, "highest_power_factor_over_relaxation_time_1e10_W_per_m_K2_s": {"300 K": 16, "600 K": 28, "900 K": 39}, "doping_at_that_power_factor_per_cm3": {"300 K": 4e+20, "600 K": 6e+20, "900 K": 9e+20}, "seebeck_coefficient_at_that_power_factor_microvolt_per_K": {"300 K": 156, "600 K": 174, "900 K": 171}, "gap_of_these_bands_eV": 0.91}, "structure": {"cell": {"a": 4.965, "c": 45.407}, "sites": [["Ba", "2a", 0, 0, 0], ["Ba", "4e", 0, 0, 0.1072], ["Ba", "4e", 0, 0, 0.211], ["Hf", "4e", 0, 0, 0.3339], ["Hf", "4e", 0, 0, 0.4449], ["S", "2b", 0, 0, 0.5], ["S", "4e", 0, 0, 0.2792], ["S", "4e", 0, 0, 0.3903], ["S", "8g", 0, 0.5, 0.0546], ["S", "8g", 0, 0.5, 0.1632]], "relaxed_in": "r²SCAN+rVV10", "starting_structure": "a calculated one from the Materials Project"}, "ground_state": {"method": "r²SCAN+rVV10", "program": "dft", "energy_above_hull_meV_per_atom": 14, "magnetic_order": "none"}, "notes_on_the_results": {"notes": ["The undoped crystal's own electrons and holes change the coefficient by 10 μV/K or more up to 10¹⁹ per cm³ at 900 K, and the second set's often at heavier doping and lower temperature too. Those values hang on the gap, and on giving electrons and holes the same relaxation time. r²SCAN usually makes a gap too narrow. HSE06 gives these bands a gap of 1.37 eV.", "The bands have a gap of 0.91 eV, against a gap of 0.93 eV without spin–orbit coupling.", "The sums count the calculated bands' states within 1.2 eV of the band edges, with BoltzTraP2's limit on the Fermi function's argument (fd._FD_XMAX) set to 60. For the second set, our script finds the mean squared velocity at each energy in bins of 0.005 meV, on up to eight randomly shifted k-meshes.", "BoltzTraP2 interpolated the bands from 510 k-points that symmetry leaves distinct, and misses further points near the edges by about 1 meV. The crystal's lattice planes lie up to 22.7 Å apart, so each k-point near a band edge was put on a line of 16 across the zone, at right angles to those planes. As a check, the sums were repeated with lines of half as many, and with a Fourier series that is smoother from one line to the next, each time with other random shifts. That changes the given tables of Seebeck coefficients and conductivities by 2% or less, with a coefficient's size taken as at least 86 μV/K and at most 500. A Seebeck mass is also null where the coefficient is under 10 μV/K in size.", "The undoped values hang on the gap, and the coefficient above all on the assumption that electrons and holes have the same relaxation time. At 600 K they hold only for a perfect crystal, since a real one's defects can outnumber so few carriers. At 300 K so few carriers cross the gap that they aren't given.", "The values without an axis are for grains of all orientations side by side. It can conduct under 5% as well along c as it does at best, so the coefficient there is of little use, and a few carriers of the other sign can set it.", "The remaining notes are on the crystal's structure and ground state.", "At its size, the gap in r²SCAN+rVV10 is typically 20 to 40% too narrow, by our tests, and can be under half the real one."]}, "run_times": {"this_property": ["r²SCAN single point, 2 runs (22 atoms): 17 s (25 k-points) and 24 s (81 k-points) on 4 vCPUs (AMD EPYC).", "r²SCAN single point with band energies, 2 runs (22 atoms, 49 k-points): 10 s (bands at 11 k-points) and 16 s (bands at 45 k-points) on 16 vCPUs (AMD EPYC).", "r²SCAN+SOC single point with band energies, 4 runs (22 atoms, 49 k-points): from 27 s (bands at 3 k-points) to 2.0 min (bands at 86 k-points) on 16 vCPUs (Intel Xeon), summing to 4.2 min.", "r²SCAN+SOC single point with band energies, 3 runs (22 atoms, 49 k-points): from 2.9 min to 5.8 min (both of those: bands at 138 k-points) on 16 vCPUs (Intel Xeon), summing to 14 min.", "BoltzTraP2, band interpolation and Boltzmann transport, 3 runs (22 atoms, 20 bands): from 16 s (285 irreducible k-points) to 44 s (510 irreducible k-points) on 4 vCPUs (Intel Xeon), summing to 96 s.", "Together these used 5.0 vCPU-hours."]}}